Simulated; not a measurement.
{"formula": "CaSnO3", "space_group": "R-3", "property": "orbital make-up of the electronic states", "method": {"name": "r²SCAN, with Löwdin's projections of the states", "program": "our DFT code", "known_error": "In our tests on 61 crystals, our DFT code and VASP agreed within 0.05 eV on a centre and 1 point on a share nine times in ten, but another choice of orbitals often changes a share by 10 to 60% of itself, and typically moves a centre by 0.1 eV, or by 0.3 for an early metal's d and 0.7 for a metal's p."}, "notes": ["Our DFT code projects the states on free atoms' orbitals, made orthogonal by Löwdin's method, and our own script averages over energy, so counts and shares are approximate.", "A shell's centre is the mean energy of the middle 80% of its filled states, over all its element's atoms, and its marks are the means around their 10% and 90% points. Its count includes its share of the bonds, so a formally empty shell has one too.", "What a shell has below the lowest energy that is counted, as in the 2s bands of N, O and F, is left out, so its count can be short.", "Energies are from the valence-band top, and states are counted down to −12 eV, or −17 for Sn 5s. A shell may have gaps between its marks, so its centre is a mean and needn't be a level. Weight in a distant band can pull a mark far out, and the centre too.", "The shares of the highest filled and the lowest empty state are means over any states that are degenerate with them. Those within 0.3 eV can differ, since a flatter band nearby can outweigh that state.", "The empty d shell of Ca is projected on for the shares, and not for the counts.", "The d shell of Ca is wide enough to take in part of the neighbours' states, so its weight in the filled states can be too high.", "These states are calculated without spin–orbit coupling, which would split Sn 5p.", "The remaining notes are on the crystal's structure and ground state.", "A real form can lie above another if it is made at high pressure or temperature. DFT can also misrank two forms, as r²SCAN puts rutile above anatase, and hcp Co above bcc.", "The gap in r²SCAN is typically 20 to 30% too narrow, by our tests."], "caution": "Some of these results are doubtful; see the notes after them.", "structure": {"cell": {"a": 5.502, "c": 15.302}, "sites": [["Ca", "6c", 0, 0, 0.1376], ["Sn", "6c", 0, 0, 0.3456], ["O", "18f", 0.0196, 0.3885, 0.924]], "relaxed_in": "r²SCAN", "starting_structure": "a measured one from the Crystallography Open Database"}, "values": {"filled_shells": {"Sn 5s": {"electrons_per_atom": 0.7, "centre_eV": -5.49, "lower_mark_eV": -7.6, "upper_mark_eV": -4.7}, "Sn 5p": {"electrons_per_atom": 0.9, "centre_eV": -2.96, "lower_mark_eV": -3.8, "upper_mark_eV": -1.6}, "O 2p": {"electrons_per_atom": 5.2, "centre_eV": -1.43, "lower_mark_eV": -4.0, "upper_mark_eV": -0.2}}, "shares_within_0.3_eV_of_the_valence_band_top_percent": {"O 2p": 96, "Ca 3d": 1, "the rest": 2}, "shares_within_0.3_eV_of_the_conduction_band_bottom_percent": {"Sn 5s": 25, "O 2p": 17, "Sn 5p": 1, "the rest": 56}, "shares_of_the_highest_filled_state_percent": {"O 2p": 97, "the rest": 2}, "shares_of_the_lowest_empty_state_percent": {"Sn 5s": 24, "O 2p": 14, "Sn 5p": 1, "the rest": 61}}, "ground_state": {"method": "r²SCAN", "program": "our DFT code", "energy_above_hull_meV_per_atom": 13, "magnetic_order": "none"}, "notes_on_the_results": {"notes": ["The rest of the states lies in shells that aren't named, such as most elements' outer s, or in no orbital, as between the atoms. At the conduction-band bottom it is so large that the named shells are a poor description. Most metals' empty p shells aren't projected on, so their neighbours' counts and shares take in part of that weight.", "The remaining notes are on the crystal's structure and ground state.", "The crystal lies 13 meV per atom above another structure of this formula, a measured one (COD 9015404) in space group Pnma."]}, "run_times": {"this_property": ["Our DFT code, r²SCAN single point with density of states, 2 runs (10 atoms, 6×6×6 k-mesh, 12×12×12 k-mesh for the density of states): 7 to 8 s each on 16 vCPUs (AMD EPYC).", "Of these, the runs added for the analysis of the shells used 2.1 vCPU-minutes.", "Of these, the runs added for the analysis of the band edges used 1.9 vCPU-minutes."]}}